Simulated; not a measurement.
{"formula": "WPt2Zn", "space_group": "P4/mmm", "property": "plasma frequency and Fermi velocity", "method": {"name": "r²SCAN", "program": "The DFT code and BoltzTraP2 26.3.1", "known_error": "In our tests on 28 metals, its plasma frequencies missed the measured ones by 13% in the median and were mostly too high, most of all in the magnets Fe and FeSn, at 1.7 and 2.6 times the measured."}, "notes": ["BoltzTraP2 interpolated the bands from 1989 irreducible k-points. The sums over the Fermi surface are at 300 K, without spin–orbit coupling. The plasma frequency is Drude's, unscreened. All electrons are taken to have one mean free path λ, which isn't calculated. Correlations that make electrons heavier are left out."], "structure": {"cell": {"a": 2.772, "c": 7.69}, "sites": [["W", "1a", 0, 0, 0], ["Pt", "2h", 0.5, 0.5, 0.2532], ["Zn", "1b", 0, 0, 0.5]], "relaxed_in": "r²SCAN", "starting_structure": "a calculated one from the Alexandria database"}, "values": {"plasma_frequency_eV": 5.96, "rms_fermi_velocity_1e5_m_per_s": 6.53, "resistivity_times_mean_free_path_1e-16_ohm_m2": 10.5, "lowest_plasma_frequency_eV": 5.18, "highest_plasma_frequency_eV": 6.31, "resistivity_times_mean_free_path_along_best_axis_1e-16_ohm_m2": 9.42, "resistivity_times_mean_free_path_along_worst_axis_1e-16_ohm_m2": 13.6}, "ground_state": {"method": "r²SCAN", "program": "dft", "energy_above_hull_meV_per_atom": 37, "magnetic_order": "none"}, "notes_on_the_results": {"notes": ["The plasma frequency is 6.31 eV in the ab plane and 5.18 along c, with a root mean square of 5.96. On their own k-mesh, these sums have 0.47 states per eV and atom at the Fermi level.", "The resistivity times λ is 9.42 × 10⁻¹⁶ Ω m² in the ab plane and 13.6 along c, with a harmonic mean of 10.5."]}, "run_times": {"this_property": ["r²SCAN single point with band energies, 6 runs (4 atoms, 726 k-points): from 10 s (bands at 126 k-points) to 16 s (bands at 767 k-points) on 4 vCPUs (AMD EPYC), summing to 80 s.", "r²SCAN single point with band energies (4 atoms, 726 k-points, bands at 1,989 k-points): 11 s on 16 vCPUs (AMD EPYC).", "BoltzTraP2, band interpolation and Boltzmann transport, 4 runs (4 atoms, 7 bands): from 13 s (126 irreducible k-points) to 45 s (1,989 irreducible k-points) on 4 vCPUs (AMD EPYC), summing to 92 s.", "Together these used 14 vCPU-minutes."]}}